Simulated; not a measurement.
{"material": "amorphous SiO₂/largely crystalline HfO₂ with an oxide layer of 50% B and 50% Sc", "family": "dipole layers between amorphous silica and largely crystalline hafnia", "design": {"dopant": "B", "codopant": "Sc", "share": 50}, "added_cations_1e14_per_cm2": {"B": 3.63, "Sc": 3.63}, "method": "Learned potentials made this structure. NEP89 quenched the two films, and PET-MAD relaxed them, and then, with every mass set to 25 u, melted the middle of the stack at 5000 K, held it at 3200 K for 4.5 ps, cooled it to 1400 K in 9 ps and then to 100 K, and relaxed it. r²SCAN at 500 eV (PAW, Γ point, dipole correction) then relaxed it for up to 12 steps, towards 0.12 eV/Å. Atoms tagged 0 stayed where the potentials put them, and those tagged 2 moved as one body. The undoped stacks' and crystalline oxides' values were calculated beforehand in the DFT code, with the same PAW files. A threshold shift is the vacuum step of a blank, which is the same stack with a layer of HfO₂, less this stack's.", "check_against_measurements": "This method missed its check: for six elements, differences between mean shifts were 0.32 V off, where 0.25 was allowed and predicting no change gives 0.44. That supports a large change's direction, and not its size. The other quantities are unchecked. No measured shift was compared for B. Measured with Sc alone, in other stacks: −0.05 V for a whole film of its oxide, with fixed charge taken out (Adachi et al., ECS Transactions 11(4), 157, 2007).", "limits": "There is no silicon channel, gate metal or fixed charge, and the layer was put at the interface by hand. The potentials have no explicit long-range electrostatics. PET-MAD's energies favour large dipoles more than r²SCAN's do, so it probably exaggerates differences between layers. The slab's free faces can set its gap. The melt's height is fixed by an assumed volume for each oxide, which the added thickness mostly repeats.", "note": "This is one small glass. Its step scatters from glass to glass by 0.6 to 1.2 V, depending on the layer, so only the mean of many is a prediction. A state's shares are as the DFT code divides it among the atoms, and another division would give other shares.", "zero_of_the_shifts": "The blank only adds HfO₂ to HfO₂, which should shift nothing, yet its vacuum step lies 0.26 ± 0.05 V from that of the stack with no layer, for an unknown cause. So the zero of these shifts is unsure by about that much, and those from the blank were mostly more negative than the measured ones. This layer's mean shift is negative from the blank and positive from the stack with no layer, so the calculation doesn't show which way it moves a threshold.", "threshold_shift_of_all_cells_V": {"mean": -0.208, "standard_error": 0.075, "cells": 126, "mean_from_the_stack_with_no_layer": 0.061}, "r2SCAN": {"vacuum_step_hafnia_less_silica_eV": -2.121, "slab_gap_eV": 3.828, "highest_filled_state_shares": {"O": 0.92, "Si": 0.0, "Hf": 0.01, "B": 0.02, "Sc": 0.05}, "lowest_empty_state_shares": {"O": 0.39, "Si": 0.0, "Hf": 0.61, "B": 0.0, "Sc": 0.0}, "threshold_shift_V": 0.831, "largest_force_left_eV_per_angstrom": 0.272, "dopants": {"B": {"effective_coordination_number": 3.11, "oxygen_bond_angstrom": 1.395, "share_of_its_oxygens_on_Si": 0.0, "share_of_its_oxygens_on_Hf": 0.67}, "Sc": {"effective_coordination_number": 5.1, "oxygen_bond_angstrom": 2.086, "share_of_its_oxygens_on_Si": 0.38, "share_of_its_oxygens_on_Hf": 0.38}}, "Si_O_Si_bridges": 45, "oxygens_on_one_Si": 6, "O_O_bonds": 0}, "structure_from_the_learned_potentials": {"cell_angstrom": [10.5, 10.5, 29.0], "elements": "O Si O Si O O O Si Si Si Si O O O O O O O Si O O O O O O O O Si Si O O O Si Si Si Si O O O O O Si O Si Si O O Si O O O Si Si Si O O Si O O O O O O O O O O Si Si O O Si O O O Hf Hf O O O O Hf Hf O O Hf O O O Hf Hf O Hf O O O O O O Hf Hf Hf O Hf Hf O O O O O O O O O Hf Hf Hf O O O O Hf Hf O O O Hf O O Hf O Hf Hf O Hf O O O O Hf O O O O B B O B O Sc O O O O O O Sc Sc O Sc O B O O", "tags": "00011100100010000111001100100010110000110000111000011111110011111011111012211122112222122111112111222211121111111112222122222211112121212212222211111111111111111111", "positions_angstrom": [[5.39, 8.342, 5.981], [2.246, 3.444, 6.065], [2.34, 6.485, 8.049], [2.985, 9.327, 10.913], [9.055, 5.901, 10.43], [5.658, 9.446, 13.272], [1.194, 2.421, 5.347], [0.856, 8.887, 6.564], [9.004, 4.418, 9.695], [4.861, 2.137, 6.68], [2.404, 6.354, 6.42], [0.125, 1.775, 7.672], [9.8, 8.414, 9.635], [1.341, 10.381, 6.126], [5.27, 7.155, 8.297], [6.27, 3.005, 6.692], [5.158, 4.375, 8.54], [3.652, 2.998, 10.496], [1.019, 0.856, 11.295], [5.804, 6.888, 12.366], [3.773, 2.955, 5.772], [7.704, 4.504, 8.575], [8.307, 10.129, 13.533], [3.36, 2.273, 18.053], [3.962, 6.274, 6.051], [1.108, 8.76, 8.161], [2.907, 8.272, 9.712], [6.443, 4.4, 7.544], [5.823, 9.786, 6.595], [7.312, 9.922, 6.006], [8.121, 10.028, 10.79], [1.628, 7.661, 5.825], [6.455, 5.683, 13.2], [7.139, 2.983, 11.657], [0.986, 2.712, 8.652], [5.941, 8.342, 9.152], [6.418, 5.698, 6.552], [5.719, 9.681, 8.224], [3.778, 0.293, 10.837], [1.454, 9.805, 11.136], [4.353, 1.982, 8.231], [0.433, 1.247, 6.169], [5.031, 0.62, 6.121], [8.786, 10.09, 6.559], [9.052, 9.83, 12.128], [5.497, 8.672, 10.635], [3.54, 8.528, 12.227], [1.553, 7.498, 9.063], [9.752, 8.802, 6.296], [9.444, 0.815, 5.707], [1.853, 4.984, 5.73], [3.576, 1.768, 11.573], [9.891, 7.267, 10.768], [5.181, 8.371, 12.212], [10.082, 0.611, 11.987], [2.08, 1.645, 12.258], [7.64, 0.92, 14.287], [6.168, 2.553, 10.374], [0.121, 3.906, 9.3], [8.699, 10.322, 8.174], [7.509, 8.075, 9.078], [5.425, 5.374, 14.423], [6.341, 4.216, 12.411], [0.901, 6.787, 10.366], [1.197, 1.671, 9.897], [2.088, 3.343, 7.664], [9.561, 8.222, 12.09], [8.504, 9.304, 9.389], [4.87, 2.998, 9.422], [8.511, 3.414, 10.886], [7.579, 2.074, 12.997], [5.295, 6.881, 6.695], [8.317, 5.373, 18.582], [7.745, 0.512, 23.648], [7.417, 9.262, 21.835], [4.595, 5.854, 19.462], [7.537, 0.694, 17.699], [6.11, 1.164, 14.819], [10.186, 0.517, 23.598], [4.888, 9.268, 21.639], [8.522, 7.012, 16.417], [2.039, 3.921, 18.422], [1.054, 4.012, 22.124], [2.494, 4.011, 23.65], [4.935, 7.516, 23.597], [8.89, 5.762, 23.224], [8.476, 2.656, 18.323], [7.745, 4.012, 23.653], [2.167, 2.262, 21.836], [9.949, 2.093, 19.533], [7.415, 7.462, 18.274], [3.547, 0.482, 19.937], [6.995, 4.007, 17.806], [6.494, 9.319, 18.015], [2.495, 0.511, 23.65], [7.977, 5.888, 13.617], [3.837, 9.91, 17.681], [0.861, 2.145, 18.16], [7.417, 2.263, 21.837], [3.639, 5.761, 23.225], [3.64, 9.26, 23.224], [6.304, 4.013, 22.125], [0.828, 7.442, 19.896], [9.971, 5.836, 19.582], [10.13, 9.22, 19.444], [2.167, 9.262, 21.836], [0.484, 3.962, 19.987], [6.067, 7.506, 19.941], [4.551, 3.915, 16.3], [3.233, 5.618, 17.885], [0.777, 5.578, 18.096], [3.441, 4.069, 19.863], [6.001, 4.017, 19.797], [2.114, 3.606, 16.259], [4.791, 2.246, 19.524], [1.053, 0.512, 22.125], [8.891, 2.262, 23.226], [10.186, 4.017, 23.594], [10.14, 2.269, 21.64], [8.812, 7.602, 19.726], [7.745, 7.512, 23.65], [1.054, 7.512, 22.122], [8.89, 9.262, 23.224], [2.494, 7.51, 23.648], [10.138, 9.271, 21.638], [10.138, 5.771, 21.639], [4.893, 9.347, 19.46], [1.273, 9.324, 18.207], [0.779, 0.485, 20.049], [1.925, 7.326, 17.934], [2.167, 5.761, 21.836], [2.239, 0.586, 18.481], [6.304, 7.512, 22.124], [6.063, 0.564, 19.989], [6.304, 0.511, 22.124], [3.359, 9.876, 15.361], [7.417, 5.761, 21.838], [10.186, 7.517, 23.595], [3.476, 7.842, 16.588], [3.64, 2.261, 23.226], [4.889, 2.268, 21.642], [4.935, 4.016, 23.597], [4.935, 0.514, 23.596], [4.888, 5.771, 21.64], [3.437, 3.132, 15.977], [3.589, 9.217, 16.476], [2.48, 5.618, 15.12], [1.544, 4.709, 15.442], [8.286, 0.904, 15.817], [4.453, 0.332, 14.075], [9.11, 8.886, 17.582], [3.694, 2.208, 15.05], [0.376, 7.596, 16.538], [4.648, 1.961, 12.745], [3.57, 7.669, 19.382], [6.074, 2.083, 17.852], [4.214, 5.946, 15.981], [8.866, 5.317, 15.249], [8.861, 0.339, 19.233], [5.494, 3.191, 14.522], [7.409, 4.021, 15.872], [9.592, 7.866, 16.742], [5.893, 5.99, 17.776], [0.229, 4.696, 15.215]]}, "structure_after_r2SCAN": {"cell_angstrom": [10.5, 10.5, 29.0], "elements": "O Si O Si O O O Si Si Si Si O O O O O O O Si O O O O O O O O Si Si O O O Si Si Si Si O O O O O Si O Si Si O O Si O O O Si Si Si O O Si O O O O O O O O O O Si Si O O Si O O O Hf Hf O O O O Hf Hf O O Hf O O O Hf Hf O Hf O O O O O O Hf Hf Hf O Hf Hf O O O O O O O O O Hf Hf Hf O O O O Hf Hf O O O Hf O O Hf O Hf Hf O Hf O O O O Hf O O O O B B O B O Sc O O O O O O Sc Sc O Sc O B O O", "tags": "00011100100010000111001100100010110000110000111000011111110011111011111012211122112222122111112111222211121111111112222122222211112121212212222211111111111111111111", "positions_angstrom": [[5.39, 8.342, 5.981], [2.246, 3.444, 6.065], [2.34, 6.485, 8.049], [2.969, 9.372, 10.784], [9.064, 5.828, 10.447], [5.68, 8.992, 13.43], [1.194, 2.421, 5.347], [0.856, 8.887, 6.564], [9.003, 4.371, 9.682], [4.861, 2.137, 6.68], [2.404, 6.354, 6.42], [0.125, 1.775, 7.672], [9.787, 8.285, 9.558], [1.341, 10.381, 6.126], [5.27, 7.155, 8.297], [6.27, 3.005, 6.692], [5.158, 4.375, 8.54], [3.701, 3.013, 10.506], [1.007, 0.829, 11.272], [5.454, 6.627, 12.114], [3.773, 2.955, 5.772], [7.704, 4.504, 8.575], [8.245, 9.963, 13.41], [2.962, 1.938, 17.291], [3.962, 6.274, 6.051], [1.108, 8.76, 8.161], [2.943, 8.214, 9.698], [6.443, 4.4, 7.544], [5.823, 9.786, 6.595], [7.312, 9.922, 6.006], [8.195, 9.973, 10.734], [1.628, 7.661, 5.825], [6.196, 5.454, 12.938], [7.107, 2.822, 11.504], [0.986, 2.712, 8.652], [5.941, 8.342, 9.152], [6.418, 5.698, 6.552], [5.719, 9.681, 8.224], [3.728, 0.31, 10.553], [1.425, 9.788, 10.998], [4.353, 1.982, 8.231], [0.433, 1.247, 6.169], [5.031, 0.62, 6.121], [8.786, 10.09, 6.559], [9.098, 9.739, 12.072], [5.572, 8.666, 10.659], [3.568, 8.764, 12.179], [1.553, 7.498, 9.063], [9.752, 8.802, 6.296], [9.444, 0.815, 5.707], [1.853, 4.984, 5.73], [3.582, 1.685, 11.447], [9.909, 7.184, 10.735], [5.139, 8.213, 12.165], [10.107, 0.546, 12.021], [2.135, 1.54, 12.218], [7.572, 0.762, 14.111], [6.199, 2.375, 10.202], [0.121, 3.906, 9.3], [8.699, 10.322, 8.174], [7.5, 8.05, 9.016], [5.178, 5.089, 14.147], [6.184, 4.004, 12.154], [0.932, 6.751, 10.36], [1.184, 1.698, 9.912], [2.088, 3.343, 7.664], [9.61, 8.147, 12.042], [8.53, 9.24, 9.335], [4.886, 2.982, 9.392], [8.505, 3.317, 10.832], [7.483, 1.911, 12.854], [5.295, 6.881, 6.695], [7.76, 5.08, 18.083], [7.214, 0.184, 23.085], [6.885, 8.934, 21.271], [4.081, 5.548, 18.913], [7.084, 0.407, 17.187], [6.043, 0.826, 14.698], [9.654, 0.189, 23.034], [4.357, 8.94, 21.075], [8.069, 6.659, 15.953], [1.49, 3.632, 17.819], [0.523, 3.684, 21.56], [1.962, 3.683, 23.087], [4.404, 7.189, 23.033], [8.359, 5.434, 22.66], [7.937, 2.394, 17.928], [7.213, 3.684, 23.089], [1.636, 1.934, 21.272], [9.462, 1.785, 18.983], [6.919, 7.162, 17.714], [3.027, 0.236, 19.314], [6.433, 3.72, 17.283], [6.009, 9.015, 17.487], [1.963, 0.183, 23.086], [7.723, 5.705, 13.322], [3.341, 9.532, 17.148], [0.4, 1.828, 17.605], [6.886, 1.935, 21.273], [3.108, 5.433, 22.661], [3.109, 8.932, 22.66], [5.773, 3.686, 21.561], [0.312, 7.117, 19.321], [9.434, 5.518, 19.025], [9.624, 8.914, 18.877], [1.635, 8.934, 21.272], [-0.032, 3.651, 19.425], [5.55, 7.193, 19.401], [4.316, 3.624, 16.106], [2.693, 5.327, 17.369], [0.217, 5.25, 17.51], [2.92, 3.658, 19.233], [5.476, 3.72, 19.282], [1.842, 3.234, 15.774], [4.305, 1.93, 18.966], [0.522, 0.184, 21.561], [8.359, 1.935, 22.662], [9.654, 3.689, 23.03], [9.608, 1.941, 21.076], [8.309, 7.306, 19.168], [7.214, 7.184, 23.086], [0.523, 7.184, 21.558], [8.359, 8.934, 22.661], [1.963, 7.183, 23.084], [9.607, 8.943, 21.074], [9.607, 5.443, 21.075], [4.403, 9.019, 18.896], [0.774, 9.009, 17.634], [0.294, 0.154, 19.474], [1.401, 7.005, 17.378], [1.636, 5.433, 21.272], [1.727, 0.248, 17.865], [5.773, 7.184, 21.56], [5.544, 0.232, 19.456], [5.772, 0.184, 21.56], [2.949, 9.567, 14.837], [6.886, 5.433, 21.274], [9.654, 7.189, 23.031], [2.928, 7.491, 16.018], [3.108, 1.933, 22.662], [4.358, 1.94, 21.078], [4.403, 3.688, 23.033], [4.404, 0.186, 23.032], [4.357, 5.443, 21.076], [3.241, 2.602, 15.918], [3.093, 8.857, 15.931], [2.223, 5.115, 14.445], [1.299, 4.232, 14.866], [8.276, 0.818, 15.592], [4.341, 0.002, 13.866], [8.63, 8.6, 17.018], [3.634, 1.811, 14.851], [-0.111, 7.281, 15.956], [4.707, 1.662, 12.584], [3.061, 7.356, 18.841], [5.61, 1.756, 17.379], [3.786, 5.593, 15.51], [8.634, 4.951, 14.858], [8.365, 0.026, 18.721], [5.301, 2.887, 14.293], [7.108, 3.665, 15.419], [9.109, 7.562, 16.202], [5.378, 5.735, 17.259], [-0.038, 4.246, 14.684]]}, "run_times": ["melt and quench of 2 cells with the learned potential PET-MAD, 64 runs (164 atoms): 2,344 to 6,112 s each on 4 vCPUs (AMD EPYC, Intel Xeon).", "r²SCAN relaxation, 128 runs (164 atoms): 100 to 1,274 s each on 16 vCPUs (AMD EPYC, Intel Xeon).", "HSE06 single point, 4 runs (164 atoms): 484 to 896 s each on 16 vCPUs (AMD EPYC, Intel Xeon)."]}